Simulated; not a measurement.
{"formula": "La8CoRuPd2", "space_group": "P2/m", "property": "magnetic ground state among collinear orders", "method": {"name": "r²SCAN", "program": "dft", "known_error": "On metals of V to Ni other than oxides and halides in our tests, it told rightly whether a magnet has a net moment or is an antiferromagnet in 82 of 96, made strong magnets' net moments 14% too large on average, and gave moments to 13 of 22 that have no magnetic order. Its competing phases and elements may have used any of our builds. Put on one zero, their energies agreed within 0.13 meV per atom in nine of ten, but about one magnetic run in fifty ended in another state."}, "notes": ["r²SCAN puts the magnetic metals Cr, Fe and Co too low in energy beside many of their compounds, so one that has been made can seem unstable, most of all where that element is among its competing phases."], "caution": "Some of these results are doubtful; see the notes after them.", "structure": {"cell": {"a": 6.69, "b": 8.568, "c": 6.857, "beta": 92.91}, "sites": [["La", "2m", 0.3171, 0, 0.2353], ["La", "2n", 0.3386, 0.5, 0.2545], ["La", "4o", 0.1647, 0.2514, 0.7814], ["Co", "1a", 0, 0, 0], ["Ru", "1b", 0, 0.5, 0], ["Pd", "2l", 0.5, 0.2428, 0.5]], "relaxed_in": "r²SCAN", "starting_structure": "a calculated one from the Alexandria database"}, "values": {"magnetic_order": "none", "kind_of_order_is_decided_in_this_method": true, "net_moment_μB_per_formula_unit": 0.0}, "ground_state": {"method": "r²SCAN", "program": "dft", "energy_above_hull_meV_per_atom": 93}, "notes_on_the_results": {"notes": ["Started from a learned potential's guess instead, DFT relaxes the crystal into another form, with space group P2/m and 31.44 Å³ per atom, which is 6 meV per atom lower, and which the energy above the hull doesn't count.", "No lower state came from starting with parallel or opposed spins."]}}